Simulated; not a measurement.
{"formula": "Tl3Cu3Ta2S8", "space_group": "C2", "property": "point defect", "of": {"defect": "Ta vacancy"}, "method": {"name": "DD-RSH-CAM supercell at one k-point, with the atoms held where r²SCAN+rVV10 left them after a search in PBEsol, and corrected for its size", "program": "VASP 6.6.1, with our DFT code for the band gap and the permittivities, and pydefect 0.10.1 for the correction"}, "notes": ["Charges from +3 to −5 were calculated, in a supercell of 64 atoms whose images lie 11.7 Å apart. There, at one mean-value k-point, away from Γ, VASP relaxed 65 defect structures with PBEsol, and then, with r²SCAN+rVV10, the best at each charge that the defect held. A relaxation stops, often at its first step in the second functional, once it is predicted to gain under 4 meV more in the first or 8 meV in the second, and that gain is counted. One that runs out of steps may have up to 50 meV left. The size correction (after Kumagai and Oba) uses a static permittivity of 13.4 to 18.8 by axis.", "The remaining notes are on the crystal's structure and ground state.", "r²SCAN+rVV10 puts Cu's and Ag's filled d levels too high, so such a compound's gap is typically 0.6 to 1.1 eV too narrow, and can close.", "With spin–orbit coupling a gap in r²SCAN+rVV10 is usually too narrow, so it needn't be nearer the real one than the gap without."], "caution": "Some of these results are doubtful; see the notes after them.", "structure": {"cell": {"a": 19.234, "b": 5.514, "c": 7.237, "beta": 96.31}, "sites": [["Tl", "2a", 0, 0, 0], ["Tl", "4c", 0.1785, 0.5091, 0.2071], ["Cu", "2b", 0, 0.747, 0.5], ["Cu", "4c", 0.1263, 0.2452, 0.6808], ["Ta", "4c", 0.1317, 0.7449, 0.6911], ["S", "4c", 0.0383, 0.5094, 0.7564], ["S", "4c", 0.0945, 0.9798, 0.436], ["S", "4c", 0.1663, 1.0016, 0.9319], ["S", "4c", 0.2191, 0.4918, 0.6293]], "relaxed_in": "r²SCAN+rVV10", "starting_structure": "a calculated one from the Materials Project"}, "values": {"stable_charges": null, "transition_levels": null}, "ground_state": {"method": "r²SCAN+rVV10", "program": "our DFT code", "energy_above_hull_meV_per_atom": 0, "magnetic_order": "none"}, "notes_on_the_results": {"notes": ["VASP then ran DD-RSH-CAM on nine of the defect's structures and on the perfect cell, with the atoms held. Those are the states that were stable in r²SCAN or might become so, and the hybrid hasn't tested any other charge. The valence-band top is the perfect cell's highest level, moved by r²SCAN's step from its k-point to the true top, and the gap of 3.1 eV is DD-RSH-CAM's by our DFT code. These values leave out spin–orbit coupling, which narrows the ground state's gap by 0.22 eV. DD-RSH-CAM's share of exact exchange falls from 100% at short range to 16% at long range, which is the inverse of the crystal's electronic permittivity, and is half way between at 0.4 Å. Where a band edge is made of d levels whose shell isn't full, DD-RSH-CAM's gap can be far too wide: by 1 to 3 eV in the monoxides from MnO to NiO (Liu et al., 2020, J. Phys.: Condens. Matter 32, 015502). In our tests it is 0.7 eV too wide in TiO₂, whose shell is empty, and in LiCoO₂, whose cobalt has no moment, it is 6.5 eV where HSE06 gives 4.2. In our tests DD-RSH-CAM gives Cu₂O its measured gap, but makes those of CuCl, CuBr and CuI 0.5 to 0.8 eV too wide.", "Its levels in DD-RSH-CAM aren't settled, since at a charge of +3 a carrier has a wide orbital, which in so small a cell gains up to 0.2 eV too much by exchange with itself.", "Counting from the valence-band top, the study from r²SCAN+rVV10's energies, in HSE06's gap of 2.6 eV, has (+1/0) at 0.61 eV; (0/−1) at 1.10 eV; (−1/−3) at 1.50 eV; (−3/−5) at 2.09 eV. That puts (+1/0) 2.01 eV, (0/−1) 1.52 eV, (−1/−3) 1.12 eV and (−3/−5) 0.53 eV below HSE06's conduction-band bottom.", "These further numbers aren't settled. By DD-RSH-CAM's own states, at +3, +1, 0, −1, −2, −3, −4 and −5, (+3/0) lies 0.57 eV above the valence-band top, (0/−1) lies 1.50 eV above the valence-band top, (−1/−3) lies 1.05 eV below the conduction-band bottom, the metastable (−4/−5) lies 0.68 eV below the conduction-band bottom and (−3/−5) lies 0.41 eV below the conduction-band bottom. The energy of so spread a hole depends on the cell. At its one k-point, the perfect crystal's highest filled level lies 0.06 eV below the valence-band top, and the hole gains up to 0.24 eV by exchange with itself."], "on_the_method": {"known_error": "This sort of defect wasn't checked systematically, but donors' levels deeper than 0.1 eV were 0.4 eV from measured ones on average, and anion vacancies' 0.2 eV."}}, "run_times": {"this_property": ["Our DFT code, r²SCAN DFPT permittivity and Born charges with their ground state (16 atoms, 48 k-points, further k-points of its own for the field's response): 37 s on 16 vCPUs (AMD EPYC).", "Our DFT code, RPA@r²SCAN dielectric matrix at one q-point with its ground state (16 atoms, 4 k-points, 1,591 empty bands, 150 eV screening cutoff): 1.9 min on 16 vCPUs (Intel Xeon).", "Our DFT code, DD-RSH-CAM single point (16 atoms, 30 k-points): 2.4 min on 16 vCPUs (AMD EPYC).", "Our DFT code, DD-RSH-CAM's screened stand-in single point with band energies (16 atoms, 30 k-points, bands at 2 k-points): 2.7 min on 16 vCPUs (AMD EPYC).", "Our DFT code, r²SCAN single point (16 atoms, 30 k-points): 19 s on 4 vCPUs (AMD EPYC).", "Our DFT code, r²SCAN single point (16 atoms, 135 k-points): 12 s on 16 vCPUs (AMD EPYC).", "Our DFT code, r²SCAN single point with band energies, 2 runs (16 atoms, 30 k-points): 11 s (bands at 27 k-points) and 27 s (bands at 79 k-points) on 16 vCPUs (AMD EPYC).", "Our DFT code, HSE06 single point with band energies (16 atoms, 30 k-points, bands at 2 k-points): 3.1 min on 16 vCPUs (Intel Xeon).", "Our DFT code, r²SCAN single point with band energies (16 atoms, 48 k-points, bands at 4 k-points): 36 s on 4 vCPUs (Intel Xeon).", "Our DFT code, r²SCAN DFPT Γ-point phonons, permittivity and Born charges with their ground state (16 atoms, 48 k-points, further k-points of its own for the field's response): 2.4 min on 16 vCPUs (Intel Xeon).", "Our DFT code, r²SCAN DFPT Γ-point phonons with their ground state (16 atoms, 162 k-points): 4.1 min on 16 vCPUs (Intel Xeon).", "pydefect, finite-size charge corrections, 92 runs: 1 to 4 s each on 4 vCPUs, summing to 3.1 min.", "Its runs, timed or not, include those on the perfect crystal, and the semilocal search for the defect's structures."]}}